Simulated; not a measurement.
{"formula": "MgV2O4", "space_group": "I4_1/a", "property": "barrier to an ion's migration", "of": {"ion": "Mg", "charge": 2, "mechanism": "vacancy", "path": "the easiest"}, "method": {"name": "HSE06 in a supercell, on paths from nudged elastic bands in the learned potential PET-OMat", "program": "The DFT code, with UPET 0.3.1 and ASE 3.30 for the paths", "known_error": "In our tests on 21 barriers of charged defects in insulators, nearly all of them vacancies, HSE06 missed the measured one by 0.16 eV on average and was too low in 17, where r²SCAN missed by 0.13 eV; none of those tests was on a magnet."}, "notes": ["The barrier is the least energy, above the lowest form of one isolated vacancy, at which the hops that were found join into an endless path. The energy to make the vacancy, its binding to other defects, and zero-point motion are left out.", "The potential's own figures, the hops' lengths and the size corrections come from structures that the learned potential PET-OMat relaxed and DFT didn't. The potential was trained on PBE, and has no notion of charge.", "Each energy has its own size correction, for the strain between the defect and its periodic copies, which the potential finds in a cell of 280 atoms. By a sum over point charges, the charge's interaction with its copies makes the barrier too high by about 0.8 eV divided by the static permittivity, which wasn't calculated.", "HSE06 samples the supercell's whole zone with one special k-point.", "The search follows a limited number of forms and hops, and can miss a lower path.", "Fixed settings of the search for hops, unless a run says otherwise: BFGS relaxes the defect's forms to 0.015 eV/Å or for 150 steps, whichever comes first. Each hop is first relaxed halfway along, in up to 5 of the roomiest ways past the atoms in between. Only hops that may bear on a barrier, and a few more, get a band, by one of those ways. Another way gets one only if its middle lies below that band's top, so a lower way can be missed. A band starts with 5 to 9 images between its ends, and has springs of 1 eV/Å² and the improved tangent. FIRE moves it to 0.3 eV/Å or for 25 steps, and then, with its top image climbing and looser limits for the others, to 0.04 eV/Å or for 80 steps. A band that passes a resting place is split there. A top image that hasn't settled is then moved on its own, by BFGS. A hop is given up if its ends relax to other places, if over 0.12 eV/Å is left on its top image, or if an atom jumps over 2.2 Å between images. In a larger cell BFGS relaxes each form and saddle to 0.01 eV/Å or for 110 steps, with a saddle kept from moving along its unstable mode, or along its band if none is found. It counts as lost there if its fastest atom's distance to one of its 4 nearest neighbours changes by over 0.3 Å. Any band still running 120 minutes into the search is stopped, and so is any relaxation at 180 minutes.", "Fixed settings of the denser bands in PET-OMat: up to 12 hops that still have no saddle, and may decide the easiest path or the barrier that was asked for, get such bands from two starts, and keep the lower. Those have 7 to 35 images between their ends, whatever number the run has set, and springs of 5 eV/Å². FIRE moves them whole for up to 250 steps, and only then do their top images climb, by BFGS. They are given up 220 minutes into the search, and in this potential the search's other two limits on time are 180 minutes longer than usual.", "Fixed settings of DFT's correction of a hop: it takes up to 10 quasi-Newton steps, which start from the potential's force constants and move no atom over 0.2 Å. They end once the next is predicted to change the energy by under 0.02 eV, or 0.06 after the last that is allowed, and that change is added. A saddle whose first forces reach 0.15 eV/Å (rms) is also tested by a step off it, if any step is left. HSE06 takes its own such steps after the semilocal functional's, from that one's geometry and force constants wherever it has settled the cell.", "The remaining notes are on the crystal's structure and ground state.", "In our tests on oxides, the gap in r²SCAN with a U missed measured ones by 0.5 eV on average, and was about as often too wide as too narrow.", "r²SCAN+U can choose the wrong magnetic order, or give one to a crystal that really has none.", "With a U, an order of the d orbitals can distort a crystal far more than it really does."], "caution": "Some of these results are doubtful; see the notes after them.", "structure": {"origin_choice": 2, "cell": {"a": 5.991, "c": 8.342}, "sites": [["Mg", "4a", 0, 0.25, 0.125], ["V", "8d", 0, 0, 0.5], ["O", "16f", 0.0083, 0.0189, 0.7396]], "relaxed_in": "r²SCAN+U (U = 1 eV on V)", "starting_structure": "a measured one from the Crystallography Open Database"}, "values": {"barrier_eV": 0.57, "path_crosses_the_crystal": "in all three directions", "hops_calculated_in_DFT": [{"between": "the plain vacancy and the split vacancy", "length_Å": 1.82, "direction": "along ⟨201⟩", "saddle_above_the_lowest_form_eV": 0.55}, {"between": "the plain vacancy and the split vacancy", "length_Å": 1.83, "direction": "along ⟨201⟩", "saddle_above_the_lowest_form_eV": 0.57}], "energy_above_the_lowest_form_eV": {"the plain vacancy": 0.0, "the split vacancy": 0.13}, "neighbours_of_the_moving_ion": {"at_the_limiting_saddle": "3 O at 1.92 Å", "nearest_other_atom_there": "O at 2.74 Å", "nearest_O_there_had_they_not_moved": "1.87 Å", "nearest_O_when_it_is_on_its_lattice_site": "4 at 1.97 Å"}, "size_correction_in_the_barrier_eV": -0.04, "by_the_learned_potential_alone": {"barrier_eV": 0.58, "energies_along_the_limiting_hop_without_size_correction_eV": [0.0, 0.17, 0.49, 0.62, 0.51, 0.3, 0.2], "limiting_hop_bows_by_Å": 0.0}}, "ground_state": {"method": "r²SCAN+U", "program": "dft", "energy_above_hull_meV_per_atom": 0, "magnetic_order": "antiferromagnetic"}, "notes_on_the_results": {"notes": ["The supercell has 56 atoms and repeats every 8.5 Å, with the crystal's lattice held. The vacancy is made by removing Mg²⁺, against a uniform background charge, so no polaron goes with it. The lattice is r²SCAN+U's, and HSE06's own could give another barrier. The potential has no notion of charge, so its own energies may be those of another charge.", "As the potential relaxes it, without DFT, the vacancy is lowest on a single site. It is 0.08 eV higher when split, with one Mg between two empty sites that lie 3.65 Å apart (that Mg has 6 O at 2.09 to 2.17 Å and 6 V at 3.01 Å).", "For comparison, r²SCAN+U by the DFT code puts the limiting saddle 0.60 eV above the same form of the vacancy, with the same correction for the cell's size, where HSE06 has 0.57.", "The supercell's net moment is 0.0 μB with the vacancy at rest, and 0.0 at the saddle. Each was started from one pattern of spins, and other states of the spins or orbitals, which weren't searched, could shift the barrier.", "On the vacancy as r²SCAN+U had relaxed it, HSE06 found forces of 0.20 eV/Å (rms), and took 1 step, which moved atoms by up to 0.04 Å. On the saddle as r²SCAN+U had relaxed it, HSE06 found forces of 0.19 eV/Å (rms), and took 1 step, which moved atoms by up to 0.04 Å.", "Of 6 candidate hops, the potential has a finished band for 2. The search dropped 1 of the 6 beforehand, for lying over about 5 eV halfway or for sliding to another resting place. Those with no finished band include one from the split vacancy to the split vacancy, in which 2 atoms move, by 1.83 and 1.82 Å, whose roughly relaxed middle lies at 1.27 eV.", "To the potential this lattice is squeezed, with a mean pressure of 9.3 GPa, which can shift its own values. PET-OMat learned the oxides and fluorides of V with a Hubbard U. PET-OMat takes no spins as input, and learned mostly from parallel ones.", "In the supercell the potential has 0.62 eV for the saddle that limits its own easiest path, and on the same structures, with no atom moved, a second potential, MACE-MPA-0, has 0.59 eV.", "The remaining notes are on the crystal's structure and ground state.", "The crystal's relaxation began in space group Fd-3m with 14 atoms in the primitive cell, and didn't keep that symmetry."]}, "run_times": {"this_property": ["HSE06 single point, 12 runs (spin-polarised): from 2.2 min (28 atoms, 8 k-points) to 17 min (55 atoms, 1 k-point, charged cell) on 16 vCPUs, summing to 2.2 h.", "r²SCAN+U single point, 12 runs (spin-polarised): from 12 s (28 atoms, 8 k-points) to 54 s (55 atoms, 1 k-point, charged cell) on 4 vCPUs (AMD EPYC), summing to 8.4 min.", "The learned potential PET-OMat, relaxations and nudged elastic bands for a vacancy's hops, then single points of the smaller cell in MACE-MPA-0 (55 atoms, at least 2 paths, minima and saddles relaxed again with 279 atoms): 75 s on 16 vCPUs (Intel Xeon).", "The learned potential PET-OMat, finite-difference Hessian to precondition DFT's steps, 4 runs (55 atoms): 32 to 48 s each on 4 vCPUs, summing to 2.6 min.", "Together these used 36 vCPU-hours."]}}